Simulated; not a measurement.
{"formula": "Co8Ge2B3", "space_group": "Pmmn", "property": "Bader charges", "method": {"name": "r²SCAN, with Bader's analysis of the density", "program": "our DFT code", "known_error": "In our tests on over 100 crystals, our DFT code's and VASP's mean charges of an element differed by 0.01 e in the median, and by about 0.3 e at most, in perchlorates, where our DFT code's match a calculation with all the electrons."}, "notes": ["Sites are numbered by element in the order of the structure's list, and are given only where an element's atoms differ by 0.05 e or more.", "A Bader charge is not an oxidation state: in a salt it's usually smaller, and in an alloy it also counts how the atoms share the space.", "Our own script averages the atoms' charges, and gives any maximum of the density on a bond between two like atoms of a non-metal or metalloid to those atoms.", "Electrons between the atoms, as in an electride, count as an atom's unless the density has a maximum there.", "The remaining notes are on the crystal's structure and ground state.", "r²SCAN puts the magnetic metals Cr, Fe and Co too low in energy beside many of their compounds, so one that has been made can seem unstable, most of all where that element is among its competing phases.", "r²SCAN can give a metal moments that are too large, or that the real one lacks, and can choose the wrong order."], "caution": "The crystal's structure or ground state is in some doubt; see the notes after the results.", "structure": {"origin_choice": 2, "cell": {"a": 2.848, "b": 14.964, "c": 6.008}, "sites": [["Co", "2a", 0.25, 0.25, 0.0427], ["Co", "2b", 0.25, 0.75, 0.3031], ["Co", "4e", 0.25, 0.0233, 0.2193], ["Co", "4e", 0.25, 0.1082, 0.6239], ["Co", "4e", 0.25, 0.6662, 0.6781], ["Ge", "4e", 0.25, 0.6165, 0.0452], ["B", "2a", 0.25, 0.25, 0.4483], ["B", "4e", 0.25, 0.5322, 0.5465]], "relaxed_in": "r²SCAN", "starting_structure": "a guess, made by putting other elements into another crystal's structure, and relaxing or resizing it with learned potentials"}, "values": {"mean_charges_e": {"Co": 0.14, "Ge": -0.07, "B": -0.33}, "charges_of_unlike_sites_e": {"Co1": 0.17, "Co2": 0.09, "Co3": 0.1, "Co4": 0.23, "Co5": 0.11, "B1": -0.4, "B2": -0.29}, "mean_basin_volumes_Å3": {"Co": 10.1, "Ge": 13.6, "B": 6.8}}, "ground_state": {"method": "r²SCAN", "program": "our DFT code", "energy_above_hull_meV_per_atom": 69, "magnetic_order": "antiferromagnetic", "kind_of_order_is_decided_in_this_method": false}, "notes_on_the_results": {"notes": ["The remaining notes are on the crystal's structure and ground state.", "The magnetic order is undecided, since the lowest states are too close to rank with confidence."]}, "run_times": {"this_property": ["Our DFT code, r²SCAN single point with Bader charges (26 atoms, 360 k-points, spin-polarised): 5.8 min on 16 vCPUs (AMD EPYC)."]}}